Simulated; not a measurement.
{"series": "XPS shifts: pairs of H in oxygen vacancies in amorphous In–Ga–Zn oxide (In:Ga:Zn = 2:1:3)", "what_changes": "the site", "about": "These values are gathered from the members' own records, and the series may have further members that aren't given here. A pair of members is compared in the methods that have both. The methods disagree on it if two put it in opposite orders, each by more than any stated margin, and it's otherwise too close to tell if one is within that margin. Signs are counted likewise. A percentage is null where the mean size is within the margin. Agreement between methods doesn't show that they're right.", "quantities": [{"quantity": "the change from the perfect film in the mean initial-state shift of the O within 4 Å of the defect at charge 0, in eV", "methods_and_checks": ["Plane-wave PAW DFT in VASP 6.6.1, with the potentials In_d, Ga_d_GW, Zn, O and H, at 450 eV, in a periodic amorphous cell of about 72 metal atoms, made self-consistent at the one k-point (¼, ¼, ¼). Each run begins with a rough one in PBEsol, which in a charged cell gives a BRMIX warning, as it starts from neutral atoms. Every run is a single point at a structure that r²SCAN relaxed in our DFT code, in a cell that a learned potential had quenched. A defect's structure is a minimum from a search about one site. It needn't be the lowest there, nor its charge the stable one. The cell has one defect for about 100 O, and a uniform background cancels any charge. Its O are matched to the perfect film's by the least movement, which also names any vacant site, and a distance from the defect is from the nearest of that site and its H. r²SCAN and LAK are meta-GGAs, and HSE06 is a screened hybrid. A shift is a core electron's binding energy, as XPS sees it, less its element's mean in the perfect cell. An initial-state shift has no hole, and is that of the depth of r²SCAN's 1s level, for the metals too. A shift with the hole comes from the cost in total energy of taking an electron from one atom's O 1s, In 3d, Ga 2p or Zn 2p shell and out of the cell, while the valence electrons relax, without spin, and the atoms and the other core electrons are held. That cost less the 1s level's depth is set against its mean over eight O, or two atoms of that metal, drawn at random from the perfect cell, and the difference is added to the initial-state shift. A defect's cell is aligned with the perfect one on the levels of the half of the atoms that lie furthest from the defect. The atoms described are any hydroxyl's O, the nearest metal to any H on metal and, where electrons are trapped, the nearby metal or pair of metals whose spheres gain most s electrons in r²SCAN. Beside an H, those must also match the metals that hold the electrons in our DFT code. If that leaves no O or no metal, the most changed one is added, which is that within 4 Å whose 1s level the defect moves most, up or down. In, Ga and Zn count as bonded to O within 2.65, 2.35 and 2.5 Å, and to H within 2.45, 2.2 and 2.25, and H to O within 1.3. An initial-state shift can have the wrong sign beside a defect: in our first 450 or so defects, r²SCAN's hole added 0.4 to 1.0 eV at a hydroxyl, and took 0.3 to 1.0 eV from a metal with trapped electrons, 0.2 ± 0.1 from a hydride's metal and 0.1 ± 0.2 from an O beside a vacancy. Beside a charged defect that was alone, with no free carriers, the shifts would be roughly 0.2 eV higher for each positive charge and lower for each negative one, which can be 100% of them, and that isn't added. The few drawn atoms leave the zero of the shifts with a hole unsure by about 0.04 eV, or 8% of a shift of 0.5 eV. In five defects' cells, a cutoff of 600 eV or four k-points moved r²SCAN's shifts by at most 0.01 eV, or 2% of their mean size. Between gases, such shifts were within about 5% of those of PySCF with all electrons, though each metal had only two or three gases. No larger cell was tried, and no second code has repeated a film. Against hydroxyls' measured O 1s shifts in eight crystalline hydroxides and oxyhydroxides, r²SCAN's were 14% (0.16 eV) off on average, mostly too small, which passes our bar of 25%. LAK's and HSE06's were 12% off. In amorphous InGaZnO₄, ZnGa₂O₄ and ZnAl₂O₄, seven separations of O 1s from a metal's line, less the same in that metal's own oxide, were 92% (0.23 eV) off in r²SCAN, which misses that bar, though the sources themselves scatter by 0.1 to 0.3 eV. The shifts of metal–metal bonds in GaSe and InSe had the right sign and were 33% too small, but are too few for a test. No shift at a vacancy or a hydride was checked."], "members": [{"member": "cell 1, site 143", "r²SCAN": 0.04}, {"member": "cell 2, site 155", "r²SCAN": -0.02}, {"member": "cell 3, site 135", "r²SCAN": 0.14}, {"member": "cell 4, site 109", "r²SCAN": -0.01}, {"member": "cell 5, site 154", "r²SCAN": 0.07}, {"member": "cell 6, site 119", "r²SCAN": 0.02}, {"member": "cell 7, site 161", "r²SCAN": -0.1}]}, {"quantity": "the change from the perfect film in the number of the cell's O with an initial-state shift of over +0.8 eV at charge 0", "methods_and_checks": ["Plane-wave PAW DFT in VASP 6.6.1, with the potentials In_d, Ga_d_GW, Zn, O and H, at 450 eV, in a periodic amorphous cell of about 72 metal atoms, made self-consistent at the one k-point (¼, ¼, ¼). Each run begins with a rough one in PBEsol, which in a charged cell gives a BRMIX warning, as it starts from neutral atoms. Every run is a single point at a structure that r²SCAN relaxed in our DFT code, in a cell that a learned potential had quenched. A defect's structure is a minimum from a search about one site. It needn't be the lowest there, nor its charge the stable one. The cell has one defect for about 100 O, and a uniform background cancels any charge. Its O are matched to the perfect film's by the least movement, which also names any vacant site, and a distance from the defect is from the nearest of that site and its H. r²SCAN and LAK are meta-GGAs, and HSE06 is a screened hybrid. A shift is a core electron's binding energy, as XPS sees it, less its element's mean in the perfect cell. An initial-state shift has no hole, and is that of the depth of r²SCAN's 1s level, for the metals too. A shift with the hole comes from the cost in total energy of taking an electron from one atom's O 1s, In 3d, Ga 2p or Zn 2p shell and out of the cell, while the valence electrons relax, without spin, and the atoms and the other core electrons are held. That cost less the 1s level's depth is set against its mean over eight O, or two atoms of that metal, drawn at random from the perfect cell, and the difference is added to the initial-state shift. A defect's cell is aligned with the perfect one on the levels of the half of the atoms that lie furthest from the defect. The atoms described are any hydroxyl's O, the nearest metal to any H on metal and, where electrons are trapped, the nearby metal or pair of metals whose spheres gain most s electrons in r²SCAN. Beside an H, those must also match the metals that hold the electrons in our DFT code. If that leaves no O or no metal, the most changed one is added, which is that within 4 Å whose 1s level the defect moves most, up or down. In, Ga and Zn count as bonded to O within 2.65, 2.35 and 2.5 Å, and to H within 2.45, 2.2 and 2.25, and H to O within 1.3. An initial-state shift can have the wrong sign beside a defect: in our first 450 or so defects, r²SCAN's hole added 0.4 to 1.0 eV at a hydroxyl, and took 0.3 to 1.0 eV from a metal with trapped electrons, 0.2 ± 0.1 from a hydride's metal and 0.1 ± 0.2 from an O beside a vacancy. Beside a charged defect that was alone, with no free carriers, the shifts would be roughly 0.2 eV higher for each positive charge and lower for each negative one, which can be 100% of them, and that isn't added. The few drawn atoms leave the zero of the shifts with a hole unsure by about 0.04 eV, or 8% of a shift of 0.5 eV. In five defects' cells, a cutoff of 600 eV or four k-points moved r²SCAN's shifts by at most 0.01 eV, or 2% of their mean size. Between gases, such shifts were within about 5% of those of PySCF with all electrons, though each metal had only two or three gases. No larger cell was tried, and no second code has repeated a film. Against hydroxyls' measured O 1s shifts in eight crystalline hydroxides and oxyhydroxides, r²SCAN's were 14% (0.16 eV) off on average, mostly too small, which passes our bar of 25%. LAK's and HSE06's were 12% off. In amorphous InGaZnO₄, ZnGa₂O₄ and ZnAl₂O₄, seven separations of O 1s from a metal's line, less the same in that metal's own oxide, were 92% (0.23 eV) off in r²SCAN, which misses that bar, though the sources themselves scatter by 0.1 to 0.3 eV. The shifts of metal–metal bonds in GaSe and InSe had the right sign and were 33% too small, but are too few for a test. No shift at a vacancy or a hydride was checked."], "members": [{"member": "cell 1, site 143", "r²SCAN": 0.0}, {"member": "cell 2, site 155", "r²SCAN": 2.0}, {"member": "cell 3, site 135", "r²SCAN": 0.0}, {"member": "cell 4, site 109", "r²SCAN": 0.0}, {"member": "cell 5, site 154", "r²SCAN": 0.0}, {"member": "cell 6, site 119", "r²SCAN": 0.0}, {"member": "cell 7, site 161", "r²SCAN": 1.0}]}, {"quantity": "the change from the perfect film in the mean initial-state shift of the O other than a hydroxyl's within 4 Å of the defect at charge +2, in eV", "methods_and_checks": ["Plane-wave PAW DFT in VASP 6.6.1, with the potentials In_d, Ga_d_GW, Zn, O and H, at 450 eV, in a periodic amorphous cell of about 72 metal atoms, made self-consistent at the one k-point (¼, ¼, ¼). Each run begins with a rough one in PBEsol, which in a charged cell gives a BRMIX warning, as it starts from neutral atoms. Every run is a single point at a structure that r²SCAN relaxed in our DFT code, in a cell that a learned potential had quenched. A defect's structure is a minimum from a search about one site. It needn't be the lowest there, nor its charge the stable one. The cell has one defect for about 100 O, and a uniform background cancels any charge. Its O are matched to the perfect film's by the least movement, which also names any vacant site, and a distance from the defect is from the nearest of that site and its H. r²SCAN and LAK are meta-GGAs, and HSE06 is a screened hybrid. A shift is a core electron's binding energy, as XPS sees it, less its element's mean in the perfect cell. An initial-state shift has no hole, and is that of the depth of r²SCAN's 1s level, for the metals too. A shift with the hole comes from the cost in total energy of taking an electron from one atom's O 1s, In 3d, Ga 2p or Zn 2p shell and out of the cell, while the valence electrons relax, without spin, and the atoms and the other core electrons are held. That cost less the 1s level's depth is set against its mean over eight O, or two atoms of that metal, drawn at random from the perfect cell, and the difference is added to the initial-state shift. A defect's cell is aligned with the perfect one on the levels of the half of the atoms that lie furthest from the defect. The atoms described are any hydroxyl's O, the nearest metal to any H on metal and, where electrons are trapped, the nearby metal or pair of metals whose spheres gain most s electrons in r²SCAN. Beside an H, those must also match the metals that hold the electrons in our DFT code. If that leaves no O or no metal, the most changed one is added, which is that within 4 Å whose 1s level the defect moves most, up or down. In, Ga and Zn count as bonded to O within 2.65, 2.35 and 2.5 Å, and to H within 2.45, 2.2 and 2.25, and H to O within 1.3. An initial-state shift can have the wrong sign beside a defect: in our first 450 or so defects, r²SCAN's hole added 0.4 to 1.0 eV at a hydroxyl, and took 0.3 to 1.0 eV from a metal with trapped electrons, 0.2 ± 0.1 from a hydride's metal and 0.1 ± 0.2 from an O beside a vacancy. Beside a charged defect that was alone, with no free carriers, the shifts would be roughly 0.2 eV higher for each positive charge and lower for each negative one, which can be 100% of them, and that isn't added. The few drawn atoms leave the zero of the shifts with a hole unsure by about 0.04 eV, or 8% of a shift of 0.5 eV. In five defects' cells, a cutoff of 600 eV or four k-points moved r²SCAN's shifts by at most 0.01 eV, or 2% of their mean size. Between gases, such shifts were within about 5% of those of PySCF with all electrons, though each metal had only two or three gases. No larger cell was tried, and no second code has repeated a film. Against hydroxyls' measured O 1s shifts in eight crystalline hydroxides and oxyhydroxides, r²SCAN's were 14% (0.16 eV) off on average, mostly too small, which passes our bar of 25%. LAK's and HSE06's were 12% off. In amorphous InGaZnO₄, ZnGa₂O₄ and ZnAl₂O₄, seven separations of O 1s from a metal's line, less the same in that metal's own oxide, were 92% (0.23 eV) off in r²SCAN, which misses that bar, though the sources themselves scatter by 0.1 to 0.3 eV. The shifts of metal–metal bonds in GaSe and InSe had the right sign and were 33% too small, but are too few for a test. No shift at a vacancy or a hydride was checked."], "members": [{"member": "cell 1, site 143", "r²SCAN": 0.29}, {"member": "cell 2, site 155", "r²SCAN": 0.12}, {"member": "cell 3, site 135", "note": "Its form leaves a lasting rearrangement of the film.", "r²SCAN": 0.16}, {"member": "cell 4, site 109", "r²SCAN": 0.17}, {"member": "cell 5, site 154", "r²SCAN": 0.2}, {"member": "cell 6, site 119", "r²SCAN": 0.23}, {"member": "cell 7, site 161", "r²SCAN": 0.21}]}, {"quantity": "the change from the perfect film in the number of the cell's O other than a hydroxyl's with an initial-state shift of over +0.8 eV at charge +2", "methods_and_checks": ["Plane-wave PAW DFT in VASP 6.6.1, with the potentials In_d, Ga_d_GW, Zn, O and H, at 450 eV, in a periodic amorphous cell of about 72 metal atoms, made self-consistent at the one k-point (¼, ¼, ¼). Each run begins with a rough one in PBEsol, which in a charged cell gives a BRMIX warning, as it starts from neutral atoms. Every run is a single point at a structure that r²SCAN relaxed in our DFT code, in a cell that a learned potential had quenched. A defect's structure is a minimum from a search about one site. It needn't be the lowest there, nor its charge the stable one. The cell has one defect for about 100 O, and a uniform background cancels any charge. Its O are matched to the perfect film's by the least movement, which also names any vacant site, and a distance from the defect is from the nearest of that site and its H. r²SCAN and LAK are meta-GGAs, and HSE06 is a screened hybrid. A shift is a core electron's binding energy, as XPS sees it, less its element's mean in the perfect cell. An initial-state shift has no hole, and is that of the depth of r²SCAN's 1s level, for the metals too. A shift with the hole comes from the cost in total energy of taking an electron from one atom's O 1s, In 3d, Ga 2p or Zn 2p shell and out of the cell, while the valence electrons relax, without spin, and the atoms and the other core electrons are held. That cost less the 1s level's depth is set against its mean over eight O, or two atoms of that metal, drawn at random from the perfect cell, and the difference is added to the initial-state shift. A defect's cell is aligned with the perfect one on the levels of the half of the atoms that lie furthest from the defect. The atoms described are any hydroxyl's O, the nearest metal to any H on metal and, where electrons are trapped, the nearby metal or pair of metals whose spheres gain most s electrons in r²SCAN. Beside an H, those must also match the metals that hold the electrons in our DFT code. If that leaves no O or no metal, the most changed one is added, which is that within 4 Å whose 1s level the defect moves most, up or down. In, Ga and Zn count as bonded to O within 2.65, 2.35 and 2.5 Å, and to H within 2.45, 2.2 and 2.25, and H to O within 1.3. An initial-state shift can have the wrong sign beside a defect: in our first 450 or so defects, r²SCAN's hole added 0.4 to 1.0 eV at a hydroxyl, and took 0.3 to 1.0 eV from a metal with trapped electrons, 0.2 ± 0.1 from a hydride's metal and 0.1 ± 0.2 from an O beside a vacancy. Beside a charged defect that was alone, with no free carriers, the shifts would be roughly 0.2 eV higher for each positive charge and lower for each negative one, which can be 100% of them, and that isn't added. The few drawn atoms leave the zero of the shifts with a hole unsure by about 0.04 eV, or 8% of a shift of 0.5 eV. In five defects' cells, a cutoff of 600 eV or four k-points moved r²SCAN's shifts by at most 0.01 eV, or 2% of their mean size. Between gases, such shifts were within about 5% of those of PySCF with all electrons, though each metal had only two or three gases. No larger cell was tried, and no second code has repeated a film. Against hydroxyls' measured O 1s shifts in eight crystalline hydroxides and oxyhydroxides, r²SCAN's were 14% (0.16 eV) off on average, mostly too small, which passes our bar of 25%. LAK's and HSE06's were 12% off. In amorphous InGaZnO₄, ZnGa₂O₄ and ZnAl₂O₄, seven separations of O 1s from a metal's line, less the same in that metal's own oxide, were 92% (0.23 eV) off in r²SCAN, which misses that bar, though the sources themselves scatter by 0.1 to 0.3 eV. The shifts of metal–metal bonds in GaSe and InSe had the right sign and were 33% too small, but are too few for a test. No shift at a vacancy or a hydride was checked."], "members": [{"member": "cell 1, site 143", "r²SCAN": 0.0}, {"member": "cell 2, site 155", "r²SCAN": 1.0}, {"member": "cell 3, site 135", "note": "Its form leaves a lasting rearrangement of the film.", "r²SCAN": 0.0}, {"member": "cell 4, site 109", "r²SCAN": 3.0}, {"member": "cell 5, site 154", "r²SCAN": 1.0}, {"member": "cell 6, site 119", "r²SCAN": 2.0}, {"member": "cell 7, site 161", "r²SCAN": 2.0}]}, {"quantity": "the In 3d shift of the nearest metal to an H on metal at charge 0, with the hole, in eV", "methods_and_checks": ["Plane-wave PAW DFT in VASP 6.6.1, with the potentials In_d, Ga_d_GW, Zn, O and H, at 450 eV, in a periodic amorphous cell of about 72 metal atoms, made self-consistent at the one k-point (¼, ¼, ¼). Each run begins with a rough one in PBEsol, which in a charged cell gives a BRMIX warning, as it starts from neutral atoms. Every run is a single point at a structure that r²SCAN relaxed in our DFT code, in a cell that a learned potential had quenched. A defect's structure is a minimum from a search about one site. It needn't be the lowest there, nor its charge the stable one. The cell has one defect for about 100 O, and a uniform background cancels any charge. Its O are matched to the perfect film's by the least movement, which also names any vacant site, and a distance from the defect is from the nearest of that site and its H. r²SCAN and LAK are meta-GGAs, and HSE06 is a screened hybrid. A shift is a core electron's binding energy, as XPS sees it, less its element's mean in the perfect cell. An initial-state shift has no hole, and is that of the depth of r²SCAN's 1s level, for the metals too. A shift with the hole comes from the cost in total energy of taking an electron from one atom's O 1s, In 3d, Ga 2p or Zn 2p shell and out of the cell, while the valence electrons relax, without spin, and the atoms and the other core electrons are held. That cost less the 1s level's depth is set against its mean over eight O, or two atoms of that metal, drawn at random from the perfect cell, and the difference is added to the initial-state shift. A defect's cell is aligned with the perfect one on the levels of the half of the atoms that lie furthest from the defect. The atoms described are any hydroxyl's O, the nearest metal to any H on metal and, where electrons are trapped, the nearby metal or pair of metals whose spheres gain most s electrons in r²SCAN. Beside an H, those must also match the metals that hold the electrons in our DFT code. If that leaves no O or no metal, the most changed one is added, which is that within 4 Å whose 1s level the defect moves most, up or down. In, Ga and Zn count as bonded to O within 2.65, 2.35 and 2.5 Å, and to H within 2.45, 2.2 and 2.25, and H to O within 1.3. An initial-state shift can have the wrong sign beside a defect: in our first 450 or so defects, r²SCAN's hole added 0.4 to 1.0 eV at a hydroxyl, and took 0.3 to 1.0 eV from a metal with trapped electrons, 0.2 ± 0.1 from a hydride's metal and 0.1 ± 0.2 from an O beside a vacancy. Beside a charged defect that was alone, with no free carriers, the shifts would be roughly 0.2 eV higher for each positive charge and lower for each negative one, which can be 100% of them, and that isn't added. The few drawn atoms leave the zero of the shifts with a hole unsure by about 0.04 eV, or 8% of a shift of 0.5 eV. In five defects' cells, a cutoff of 600 eV or four k-points moved r²SCAN's shifts by at most 0.01 eV, or 2% of their mean size. Between gases, such shifts were within about 5% of those of PySCF with all electrons, though each metal had only two or three gases. No larger cell was tried, and no second code has repeated a film. Against hydroxyls' measured O 1s shifts in eight crystalline hydroxides and oxyhydroxides, r²SCAN's were 14% (0.16 eV) off on average, mostly too small, which passes our bar of 25%. LAK's and HSE06's were 12% off. In amorphous InGaZnO₄, ZnGa₂O₄ and ZnAl₂O₄, seven separations of O 1s from a metal's line, less the same in that metal's own oxide, were 92% (0.23 eV) off in r²SCAN, which misses that bar, though the sources themselves scatter by 0.1 to 0.3 eV. The shifts of metal–metal bonds in GaSe and InSe had the right sign and were 33% too small, but are too few for a test. No shift at a vacancy or a hydride was checked."], "members": [{"member": "cell 1, site 143, In 17 (5 O and 1 H)", "r²SCAN": 0.13, "LAK": 0.12, "HSE06": 0.14}, {"member": "cell 3, site 135, In 14 (4 O and 1 H)", "r²SCAN": -0.02, "LAK": -0.01, "HSE06": -0.03}, {"member": "cell 3, site 135, In 6 (5 O and 1 H)", "r²SCAN": -0.11, "LAK": -0.11, "HSE06": -0.13}, {"member": "cell 5, site 154, In 1 (5 O and 1 H)", "r²SCAN": 0.03, "LAK": 0.04, "HSE06": 0.05}, {"member": "cell 6, site 119, In 10 (4 O and 1 H)", "r²SCAN": 0.28, "LAK": 0.3, "HSE06": 0.27}, {"member": "cell 6, site 119, In 11 (4 O and 1 H)", "r²SCAN": 0.01, "LAK": 0.01, "HSE06": 0.0}, {"member": "cell 7, site 161, In 11 (5 O and 1 H)", "r²SCAN": -0.34, "LAK": -0.36, "HSE06": -0.34}], "agreement": {"margin": 0.05, "all methods": {"on_each_member's_sign": {"agree": 4, "disagree": 0, "too_close_to_tell": 3}, "on_each_pair's_order": {"agree": 18, "disagree": 0, "too_close_to_tell": 3}}, "LAK against r²SCAN": {"on_each_member's_sign": {"agree": 4, "disagree": 0, "too_close_to_tell": 3}, "on_each_pair's_order": {"agree": 18, "disagree": 0, "too_close_to_tell": 3}, "mean_difference": 0.00143, "mean_absolute_difference_as_percent_of_the_mean_size": 7.6, "mean_absolute_difference_in_changes_between_members_as_percent_of_their_mean_size": 7.1}, "HSE06 against r²SCAN": {"on_each_member's_sign": {"agree": 4, "disagree": 0, "too_close_to_tell": 3}, "on_each_pair's_order": {"agree": 18, "disagree": 0, "too_close_to_tell": 3}, "mean_difference": -0.00286, "mean_absolute_difference_as_percent_of_the_mean_size": 8.7, "mean_absolute_difference_in_changes_between_members_as_percent_of_their_mean_size": 7.1}}}, {"quantity": "the O 1s shift of a hydroxyl's O at charge +2, with the hole, in eV", "methods_and_checks": ["Plane-wave PAW DFT in VASP 6.6.1, with the potentials In_d, Ga_d_GW, Zn, O and H, at 450 eV, in a periodic amorphous cell of about 72 metal atoms, made self-consistent at the one k-point (¼, ¼, ¼). Each run begins with a rough one in PBEsol, which in a charged cell gives a BRMIX warning, as it starts from neutral atoms. Every run is a single point at a structure that r²SCAN relaxed in our DFT code, in a cell that a learned potential had quenched. A defect's structure is a minimum from a search about one site. It needn't be the lowest there, nor its charge the stable one. The cell has one defect for about 100 O, and a uniform background cancels any charge. Its O are matched to the perfect film's by the least movement, which also names any vacant site, and a distance from the defect is from the nearest of that site and its H. r²SCAN and LAK are meta-GGAs, and HSE06 is a screened hybrid. A shift is a core electron's binding energy, as XPS sees it, less its element's mean in the perfect cell. An initial-state shift has no hole, and is that of the depth of r²SCAN's 1s level, for the metals too. A shift with the hole comes from the cost in total energy of taking an electron from one atom's O 1s, In 3d, Ga 2p or Zn 2p shell and out of the cell, while the valence electrons relax, without spin, and the atoms and the other core electrons are held. That cost less the 1s level's depth is set against its mean over eight O, or two atoms of that metal, drawn at random from the perfect cell, and the difference is added to the initial-state shift. A defect's cell is aligned with the perfect one on the levels of the half of the atoms that lie furthest from the defect. The atoms described are any hydroxyl's O, the nearest metal to any H on metal and, where electrons are trapped, the nearby metal or pair of metals whose spheres gain most s electrons in r²SCAN. Beside an H, those must also match the metals that hold the electrons in our DFT code. If that leaves no O or no metal, the most changed one is added, which is that within 4 Å whose 1s level the defect moves most, up or down. In, Ga and Zn count as bonded to O within 2.65, 2.35 and 2.5 Å, and to H within 2.45, 2.2 and 2.25, and H to O within 1.3. An initial-state shift can have the wrong sign beside a defect: in our first 450 or so defects, r²SCAN's hole added 0.4 to 1.0 eV at a hydroxyl, and took 0.3 to 1.0 eV from a metal with trapped electrons, 0.2 ± 0.1 from a hydride's metal and 0.1 ± 0.2 from an O beside a vacancy. Beside a charged defect that was alone, with no free carriers, the shifts would be roughly 0.2 eV higher for each positive charge and lower for each negative one, which can be 100% of them, and that isn't added. The few drawn atoms leave the zero of the shifts with a hole unsure by about 0.04 eV, or 8% of a shift of 0.5 eV. In five defects' cells, a cutoff of 600 eV or four k-points moved r²SCAN's shifts by at most 0.01 eV, or 2% of their mean size. Between gases, such shifts were within about 5% of those of PySCF with all electrons, though each metal had only two or three gases. No larger cell was tried, and no second code has repeated a film. Against hydroxyls' measured O 1s shifts in eight crystalline hydroxides and oxyhydroxides, r²SCAN's were 14% (0.16 eV) off on average, mostly too small, which passes our bar of 25%. LAK's and HSE06's were 12% off. In amorphous InGaZnO₄, ZnGa₂O₄ and ZnAl₂O₄, seven separations of O 1s from a metal's line, less the same in that metal's own oxide, were 92% (0.23 eV) off in r²SCAN, which misses that bar, though the sources themselves scatter by 0.1 to 0.3 eV. The shifts of metal–metal bonds in GaSe and InSe had the right sign and were 33% too small, but are too few for a test. No shift at a vacancy or a hydride was checked."], "members": [{"member": "cell 1, site 143, O 159 (InZn2)", "r²SCAN": 1.14, "LAK": 1.25, "HSE06": 1.17}, {"member": "cell 2, site 155, O 128 (In2Zn)", "r²SCAN": 1.99, "LAK": 2.11, "HSE06": 2.03}, {"member": "cell 3, site 135, O 102 (Zn2)", "note": "Its form leaves a lasting rearrangement of the film.", "r²SCAN": 1.19, "LAK": 1.34, "HSE06": 1.16}, {"member": "cell 4, site 109, O 150 (InGa)", "r²SCAN": 1.75, "LAK": 1.9, "HSE06": 1.8}, {"member": "cell 5, site 154, O 112 (InZn2)", "r²SCAN": 1.87, "LAK": 2.05, "HSE06": 1.91}, {"member": "cell 6, site 119, O 140 (InZn2)", "r²SCAN": 1.1, "LAK": 1.21, "HSE06": 1.11}, {"member": "cell 7, site 161, O 94 (InZn2)", "r²SCAN": 1.67, "LAK": 1.81, "HSE06": 1.71}], "agreement": {"margin": 0.05, "all methods": {"on_each_member's_sign": {"agree": 7, "disagree": 0}, "on_each_pair's_order": {"agree": 18, "disagree": 0, "too_close_to_tell": 3}}, "LAK against r²SCAN": {"on_each_member's_sign": {"agree": 7, "disagree": 0}, "on_each_pair's_order": {"agree": 19, "disagree": 0, "too_close_to_tell": 2}, "mean_difference": 0.137, "mean_absolute_difference_as_percent_of_the_mean_size": 9.0, "mean_absolute_difference_in_changes_between_members_as_percent_of_their_mean_size": 6.8}, "HSE06 against r²SCAN": {"on_each_member's_sign": {"agree": 7, "disagree": 0}, "on_each_pair's_order": {"agree": 18, "disagree": 0, "too_close_to_tell": 3}, "mean_difference": 0.0257, "mean_absolute_difference_as_percent_of_the_mean_size": 2.2, "mean_absolute_difference_in_changes_between_members_as_percent_of_their_mean_size": 6.6}}}, {"quantity": "the O 1s shift of the most changed O within 4 Å at charge 0, with the hole, in eV", "methods_and_checks": ["Plane-wave PAW DFT in VASP 6.6.1, with the potentials In_d, Ga_d_GW, Zn, O and H, at 450 eV, in a periodic amorphous cell of about 72 metal atoms, made self-consistent at the one k-point (¼, ¼, ¼). Each run begins with a rough one in PBEsol, which in a charged cell gives a BRMIX warning, as it starts from neutral atoms. Every run is a single point at a structure that r²SCAN relaxed in our DFT code, in a cell that a learned potential had quenched. A defect's structure is a minimum from a search about one site. It needn't be the lowest there, nor its charge the stable one. The cell has one defect for about 100 O, and a uniform background cancels any charge. Its O are matched to the perfect film's by the least movement, which also names any vacant site, and a distance from the defect is from the nearest of that site and its H. r²SCAN and LAK are meta-GGAs, and HSE06 is a screened hybrid. A shift is a core electron's binding energy, as XPS sees it, less its element's mean in the perfect cell. An initial-state shift has no hole, and is that of the depth of r²SCAN's 1s level, for the metals too. A shift with the hole comes from the cost in total energy of taking an electron from one atom's O 1s, In 3d, Ga 2p or Zn 2p shell and out of the cell, while the valence electrons relax, without spin, and the atoms and the other core electrons are held. That cost less the 1s level's depth is set against its mean over eight O, or two atoms of that metal, drawn at random from the perfect cell, and the difference is added to the initial-state shift. A defect's cell is aligned with the perfect one on the levels of the half of the atoms that lie furthest from the defect. The atoms described are any hydroxyl's O, the nearest metal to any H on metal and, where electrons are trapped, the nearby metal or pair of metals whose spheres gain most s electrons in r²SCAN. Beside an H, those must also match the metals that hold the electrons in our DFT code. If that leaves no O or no metal, the most changed one is added, which is that within 4 Å whose 1s level the defect moves most, up or down. In, Ga and Zn count as bonded to O within 2.65, 2.35 and 2.5 Å, and to H within 2.45, 2.2 and 2.25, and H to O within 1.3. An initial-state shift can have the wrong sign beside a defect: in our first 450 or so defects, r²SCAN's hole added 0.4 to 1.0 eV at a hydroxyl, and took 0.3 to 1.0 eV from a metal with trapped electrons, 0.2 ± 0.1 from a hydride's metal and 0.1 ± 0.2 from an O beside a vacancy. Beside a charged defect that was alone, with no free carriers, the shifts would be roughly 0.2 eV higher for each positive charge and lower for each negative one, which can be 100% of them, and that isn't added. The few drawn atoms leave the zero of the shifts with a hole unsure by about 0.04 eV, or 8% of a shift of 0.5 eV. In five defects' cells, a cutoff of 600 eV or four k-points moved r²SCAN's shifts by at most 0.01 eV, or 2% of their mean size. Between gases, such shifts were within about 5% of those of PySCF with all electrons, though each metal had only two or three gases. No larger cell was tried, and no second code has repeated a film. Against hydroxyls' measured O 1s shifts in eight crystalline hydroxides and oxyhydroxides, r²SCAN's were 14% (0.16 eV) off on average, mostly too small, which passes our bar of 25%. LAK's and HSE06's were 12% off. In amorphous InGaZnO₄, ZnGa₂O₄ and ZnAl₂O₄, seven separations of O 1s from a metal's line, less the same in that metal's own oxide, were 92% (0.23 eV) off in r²SCAN, which misses that bar, though the sources themselves scatter by 0.1 to 0.3 eV. The shifts of metal–metal bonds in GaSe and InSe had the right sign and were 33% too small, but are too few for a test. No shift at a vacancy or a hydride was checked."], "members": [{"member": "cell 1, site 143, O 85 (GaZn3)", "r²SCAN": 0.41, "LAK": 0.42, "HSE06": 0.43}, {"member": "cell 2, site 155, O 78 (InGaZn2)", "r²SCAN": 0.36, "LAK": 0.4, "HSE06": 0.38}, {"member": "cell 3, site 135, O 136 (In2Zn2)", "r²SCAN": 0.05, "LAK": 0.08, "HSE06": 0.07}, {"member": "cell 4, site 109, O 150 (InGaZn)", "r²SCAN": -0.42, "LAK": -0.43, "HSE06": -0.43}, {"member": "cell 5, site 154, O 137 (In3Zn)", "r²SCAN": 0.06, "LAK": 0.05, "HSE06": 0.1}, {"member": "cell 6, site 119, O 92 (InZn3)", "r²SCAN": -0.39, "LAK": -0.44, "HSE06": -0.43}, {"member": "cell 7, site 161, O 100 (Zn4)", "r²SCAN": -0.22, "LAK": -0.26, "HSE06": -0.27}], "agreement": {"margin": 0.05, "all methods": {"on_each_member's_sign": {"agree": 5, "disagree": 0, "too_close_to_tell": 2}, "on_each_pair's_order": {"agree": 18, "disagree": 0, "too_close_to_tell": 3}}, "LAK against r²SCAN": {"on_each_member's_sign": {"agree": 5, "disagree": 0, "too_close_to_tell": 2}, "on_each_pair's_order": {"agree": 18, "disagree": 0, "too_close_to_tell": 3}, "mean_difference": -0.00429, "mean_absolute_difference_as_percent_of_the_mean_size": 9.9, "mean_absolute_difference_in_changes_between_members_as_percent_of_their_mean_size": 10.1}, "HSE06 against r²SCAN": {"on_each_member's_sign": {"agree": 6, "disagree": 0, "too_close_to_tell": 1}, "on_each_pair's_order": {"agree": 18, "disagree": 0, "too_close_to_tell": 3}, "mean_difference": 0.0, "mean_absolute_difference_as_percent_of_the_mean_size": 10.5, "mean_absolute_difference_in_changes_between_members_as_percent_of_their_mean_size": 9.8}}}, {"quantity": "the Zn 2p shift of the nearest metal to an H on metal at charge 0, with the hole, in eV", "methods_and_checks": ["Plane-wave PAW DFT in VASP 6.6.1, with the potentials In_d, Ga_d_GW, Zn, O and H, at 450 eV, in a periodic amorphous cell of about 72 metal atoms, made self-consistent at the one k-point (¼, ¼, ¼). Each run begins with a rough one in PBEsol, which in a charged cell gives a BRMIX warning, as it starts from neutral atoms. Every run is a single point at a structure that r²SCAN relaxed in our DFT code, in a cell that a learned potential had quenched. A defect's structure is a minimum from a search about one site. It needn't be the lowest there, nor its charge the stable one. The cell has one defect for about 100 O, and a uniform background cancels any charge. Its O are matched to the perfect film's by the least movement, which also names any vacant site, and a distance from the defect is from the nearest of that site and its H. r²SCAN and LAK are meta-GGAs, and HSE06 is a screened hybrid. A shift is a core electron's binding energy, as XPS sees it, less its element's mean in the perfect cell. An initial-state shift has no hole, and is that of the depth of r²SCAN's 1s level, for the metals too. A shift with the hole comes from the cost in total energy of taking an electron from one atom's O 1s, In 3d, Ga 2p or Zn 2p shell and out of the cell, while the valence electrons relax, without spin, and the atoms and the other core electrons are held. That cost less the 1s level's depth is set against its mean over eight O, or two atoms of that metal, drawn at random from the perfect cell, and the difference is added to the initial-state shift. A defect's cell is aligned with the perfect one on the levels of the half of the atoms that lie furthest from the defect. The atoms described are any hydroxyl's O, the nearest metal to any H on metal and, where electrons are trapped, the nearby metal or pair of metals whose spheres gain most s electrons in r²SCAN. Beside an H, those must also match the metals that hold the electrons in our DFT code. If that leaves no O or no metal, the most changed one is added, which is that within 4 Å whose 1s level the defect moves most, up or down. In, Ga and Zn count as bonded to O within 2.65, 2.35 and 2.5 Å, and to H within 2.45, 2.2 and 2.25, and H to O within 1.3. An initial-state shift can have the wrong sign beside a defect: in our first 450 or so defects, r²SCAN's hole added 0.4 to 1.0 eV at a hydroxyl, and took 0.3 to 1.0 eV from a metal with trapped electrons, 0.2 ± 0.1 from a hydride's metal and 0.1 ± 0.2 from an O beside a vacancy. Beside a charged defect that was alone, with no free carriers, the shifts would be roughly 0.2 eV higher for each positive charge and lower for each negative one, which can be 100% of them, and that isn't added. The few drawn atoms leave the zero of the shifts with a hole unsure by about 0.04 eV, or 8% of a shift of 0.5 eV. In five defects' cells, a cutoff of 600 eV or four k-points moved r²SCAN's shifts by at most 0.01 eV, or 2% of their mean size. Between gases, such shifts were within about 5% of those of PySCF with all electrons, though each metal had only two or three gases. No larger cell was tried, and no second code has repeated a film. Against hydroxyls' measured O 1s shifts in eight crystalline hydroxides and oxyhydroxides, r²SCAN's were 14% (0.16 eV) off on average, mostly too small, which passes our bar of 25%. LAK's and HSE06's were 12% off. In amorphous InGaZnO₄, ZnGa₂O₄ and ZnAl₂O₄, seven separations of O 1s from a metal's line, less the same in that metal's own oxide, were 92% (0.23 eV) off in r²SCAN, which misses that bar, though the sources themselves scatter by 0.1 to 0.3 eV. The shifts of metal–metal bonds in GaSe and InSe had the right sign and were 33% too small, but are too few for a test. No shift at a vacancy or a hydride was checked."], "members": [{"member": "cell 1, site 143, Zn 37 (2 O and 1 H)", "r²SCAN": 1.02, "LAK": 1.04, "HSE06": 1.04}, {"member": "cell 2, site 155, Zn 60 (3 O and 1 H)", "r²SCAN": 0.66, "LAK": 0.69, "HSE06": 0.65}, {"member": "cell 4, site 109, Zn 47 (3 O and 1 H)", "r²SCAN": -0.04, "LAK": -0.09, "HSE06": -0.05}, {"member": "cell 4, site 109, Zn 55 (3 O and 1 H)", "r²SCAN": -0.13, "LAK": -0.19, "HSE06": -0.12}, {"member": "cell 5, site 154, Zn 56 (3 O and 1 H)", "r²SCAN": -0.16, "LAK": -0.2, "HSE06": -0.22}, {"member": "cell 7, site 161, Zn 56 (3 O and 1 H)", "r²SCAN": 0.25, "LAK": 0.25, "HSE06": 0.24}], "agreement": {"margin": 0.05, "all methods": {"on_each_member's_sign": {"agree": 5, "disagree": 0, "too_close_to_tell": 1}, "on_each_pair's_order": {"agree": 14, "disagree": 0, "too_close_to_tell": 1}}, "LAK against r²SCAN": {"on_each_member's_sign": {"agree": 5, "disagree": 0, "too_close_to_tell": 1}, "on_each_pair's_order": {"agree": 14, "disagree": 0, "too_close_to_tell": 1}, "mean_difference": -0.0167, "mean_absolute_difference_as_percent_of_the_mean_size": 8.8, "mean_absolute_difference_in_changes_between_members_as_percent_of_their_mean_size": 8.2}, "HSE06 against r²SCAN": {"on_each_member's_sign": {"agree": 5, "disagree": 0, "too_close_to_tell": 1}, "on_each_pair's_order": {"agree": 14, "disagree": 0, "too_close_to_tell": 1}, "mean_difference": -0.01, "mean_absolute_difference_as_percent_of_the_mean_size": 5.3, "mean_absolute_difference_in_changes_between_members_as_percent_of_their_mean_size": 5.4}}}, {"quantity": "the Zn 2p shift of the nearest metal to an H on metal at charge +2, with the hole, in eV", "methods_and_checks": ["Plane-wave PAW DFT in VASP 6.6.1, with the potentials In_d, Ga_d_GW, Zn, O and H, at 450 eV, in a periodic amorphous cell of about 72 metal atoms, made self-consistent at the one k-point (¼, ¼, ¼). Each run begins with a rough one in PBEsol, which in a charged cell gives a BRMIX warning, as it starts from neutral atoms. Every run is a single point at a structure that r²SCAN relaxed in our DFT code, in a cell that a learned potential had quenched. A defect's structure is a minimum from a search about one site. It needn't be the lowest there, nor its charge the stable one. The cell has one defect for about 100 O, and a uniform background cancels any charge. Its O are matched to the perfect film's by the least movement, which also names any vacant site, and a distance from the defect is from the nearest of that site and its H. r²SCAN and LAK are meta-GGAs, and HSE06 is a screened hybrid. A shift is a core electron's binding energy, as XPS sees it, less its element's mean in the perfect cell. An initial-state shift has no hole, and is that of the depth of r²SCAN's 1s level, for the metals too. A shift with the hole comes from the cost in total energy of taking an electron from one atom's O 1s, In 3d, Ga 2p or Zn 2p shell and out of the cell, while the valence electrons relax, without spin, and the atoms and the other core electrons are held. That cost less the 1s level's depth is set against its mean over eight O, or two atoms of that metal, drawn at random from the perfect cell, and the difference is added to the initial-state shift. A defect's cell is aligned with the perfect one on the levels of the half of the atoms that lie furthest from the defect. The atoms described are any hydroxyl's O, the nearest metal to any H on metal and, where electrons are trapped, the nearby metal or pair of metals whose spheres gain most s electrons in r²SCAN. Beside an H, those must also match the metals that hold the electrons in our DFT code. If that leaves no O or no metal, the most changed one is added, which is that within 4 Å whose 1s level the defect moves most, up or down. In, Ga and Zn count as bonded to O within 2.65, 2.35 and 2.5 Å, and to H within 2.45, 2.2 and 2.25, and H to O within 1.3. An initial-state shift can have the wrong sign beside a defect: in our first 450 or so defects, r²SCAN's hole added 0.4 to 1.0 eV at a hydroxyl, and took 0.3 to 1.0 eV from a metal with trapped electrons, 0.2 ± 0.1 from a hydride's metal and 0.1 ± 0.2 from an O beside a vacancy. Beside a charged defect that was alone, with no free carriers, the shifts would be roughly 0.2 eV higher for each positive charge and lower for each negative one, which can be 100% of them, and that isn't added. The few drawn atoms leave the zero of the shifts with a hole unsure by about 0.04 eV, or 8% of a shift of 0.5 eV. In five defects' cells, a cutoff of 600 eV or four k-points moved r²SCAN's shifts by at most 0.01 eV, or 2% of their mean size. Between gases, such shifts were within about 5% of those of PySCF with all electrons, though each metal had only two or three gases. No larger cell was tried, and no second code has repeated a film. Against hydroxyls' measured O 1s shifts in eight crystalline hydroxides and oxyhydroxides, r²SCAN's were 14% (0.16 eV) off on average, mostly too small, which passes our bar of 25%. LAK's and HSE06's were 12% off. In amorphous InGaZnO₄, ZnGa₂O₄ and ZnAl₂O₄, seven separations of O 1s from a metal's line, less the same in that metal's own oxide, were 92% (0.23 eV) off in r²SCAN, which misses that bar, though the sources themselves scatter by 0.1 to 0.3 eV. The shifts of metal–metal bonds in GaSe and InSe had the right sign and were 33% too small, but are too few for a test. No shift at a vacancy or a hydride was checked."], "members": [{"member": "cell 1, site 143, Zn 37 (2 O and 1 H)", "r²SCAN": 1.22, "LAK": 1.25, "HSE06": 1.25}, {"member": "cell 4, site 109, Zn 55 (3 O and 1 H)", "r²SCAN": -0.11, "LAK": -0.17, "HSE06": -0.1}], "agreement": {"margin": 0.05, "all methods": {"on_each_member's_sign": {"agree": 2, "disagree": 0}, "on_each_pair's_order": {"agree": 1, "disagree": 0}}, "LAK against r²SCAN": {"on_each_member's_sign": {"agree": 2, "disagree": 0}, "on_each_pair's_order": {"agree": 1, "disagree": 0}, "mean_difference": -0.015, "mean_absolute_difference_as_percent_of_the_mean_size": 6.8, "mean_absolute_difference_in_changes_between_members_as_percent_of_their_mean_size": 6.8}, "HSE06 against r²SCAN": {"on_each_member's_sign": {"agree": 2, "disagree": 0}, "on_each_pair's_order": {"agree": 1, "disagree": 0}, "mean_difference": 0.02, "mean_absolute_difference_as_percent_of_the_mean_size": 3.0, "mean_absolute_difference_in_changes_between_members_as_percent_of_their_mean_size": 1.5}}}, {"quantity": "the In 3d shift of the nearest metal to an H on metal at charge +2, with the hole, in eV", "methods_and_checks": ["Plane-wave PAW DFT in VASP 6.6.1, with the potentials In_d, Ga_d_GW, Zn, O and H, at 450 eV, in a periodic amorphous cell of about 72 metal atoms, made self-consistent at the one k-point (¼, ¼, ¼). Each run begins with a rough one in PBEsol, which in a charged cell gives a BRMIX warning, as it starts from neutral atoms. Every run is a single point at a structure that r²SCAN relaxed in our DFT code, in a cell that a learned potential had quenched. A defect's structure is a minimum from a search about one site. It needn't be the lowest there, nor its charge the stable one. The cell has one defect for about 100 O, and a uniform background cancels any charge. Its O are matched to the perfect film's by the least movement, which also names any vacant site, and a distance from the defect is from the nearest of that site and its H. r²SCAN and LAK are meta-GGAs, and HSE06 is a screened hybrid. A shift is a core electron's binding energy, as XPS sees it, less its element's mean in the perfect cell. An initial-state shift has no hole, and is that of the depth of r²SCAN's 1s level, for the metals too. A shift with the hole comes from the cost in total energy of taking an electron from one atom's O 1s, In 3d, Ga 2p or Zn 2p shell and out of the cell, while the valence electrons relax, without spin, and the atoms and the other core electrons are held. That cost less the 1s level's depth is set against its mean over eight O, or two atoms of that metal, drawn at random from the perfect cell, and the difference is added to the initial-state shift. A defect's cell is aligned with the perfect one on the levels of the half of the atoms that lie furthest from the defect. The atoms described are any hydroxyl's O, the nearest metal to any H on metal and, where electrons are trapped, the nearby metal or pair of metals whose spheres gain most s electrons in r²SCAN. Beside an H, those must also match the metals that hold the electrons in our DFT code. If that leaves no O or no metal, the most changed one is added, which is that within 4 Å whose 1s level the defect moves most, up or down. In, Ga and Zn count as bonded to O within 2.65, 2.35 and 2.5 Å, and to H within 2.45, 2.2 and 2.25, and H to O within 1.3. An initial-state shift can have the wrong sign beside a defect: in our first 450 or so defects, r²SCAN's hole added 0.4 to 1.0 eV at a hydroxyl, and took 0.3 to 1.0 eV from a metal with trapped electrons, 0.2 ± 0.1 from a hydride's metal and 0.1 ± 0.2 from an O beside a vacancy. Beside a charged defect that was alone, with no free carriers, the shifts would be roughly 0.2 eV higher for each positive charge and lower for each negative one, which can be 100% of them, and that isn't added. The few drawn atoms leave the zero of the shifts with a hole unsure by about 0.04 eV, or 8% of a shift of 0.5 eV. In five defects' cells, a cutoff of 600 eV or four k-points moved r²SCAN's shifts by at most 0.01 eV, or 2% of their mean size. Between gases, such shifts were within about 5% of those of PySCF with all electrons, though each metal had only two or three gases. No larger cell was tried, and no second code has repeated a film. Against hydroxyls' measured O 1s shifts in eight crystalline hydroxides and oxyhydroxides, r²SCAN's were 14% (0.16 eV) off on average, mostly too small, which passes our bar of 25%. LAK's and HSE06's were 12% off. In amorphous InGaZnO₄, ZnGa₂O₄ and ZnAl₂O₄, seven separations of O 1s from a metal's line, less the same in that metal's own oxide, were 92% (0.23 eV) off in r²SCAN, which misses that bar, though the sources themselves scatter by 0.1 to 0.3 eV. The shifts of metal–metal bonds in GaSe and InSe had the right sign and were 33% too small, but are too few for a test. No shift at a vacancy or a hydride was checked."], "members": [{"member": "cell 3, site 135, In 6 (4 O and 1 H)", "note": "Its form leaves a lasting rearrangement of the film.", "r²SCAN": 0.13, "LAK": 0.14, "HSE06": 0.14}, {"member": "cell 5, site 154, In 1 (5 O and 1 H)", "r²SCAN": 0.33, "LAK": 0.36, "HSE06": 0.37}, {"member": "cell 6, site 119, In 10 (4 O and 1 H)", "r²SCAN": 0.4, "LAK": 0.41, "HSE06": 0.39}, {"member": "cell 7, site 161, In 11 (5 O and 1 H)", "r²SCAN": 0.13, "LAK": 0.13, "HSE06": 0.16}], "agreement": {"margin": 0.05, "all methods": {"on_each_member's_sign": {"agree": 4, "disagree": 0}, "on_each_pair's_order": {"agree": 4, "disagree": 0, "too_close_to_tell": 2}}, "LAK against r²SCAN": {"on_each_member's_sign": {"agree": 4, "disagree": 0}, "on_each_pair's_order": {"agree": 4, "disagree": 0, "too_close_to_tell": 2}, "mean_difference": 0.0125, "mean_absolute_difference_as_percent_of_the_mean_size": 5.1, "mean_absolute_difference_in_changes_between_members_as_percent_of_their_mean_size": 8.9}, "HSE06 against r²SCAN": {"on_each_member's_sign": {"agree": 4, "disagree": 0}, "on_each_pair's_order": {"agree": 4, "disagree": 0, "too_close_to_tell": 2}, "mean_difference": 0.0175, "mean_absolute_difference_as_percent_of_the_mean_size": 9.1, "mean_absolute_difference_in_changes_between_members_as_percent_of_their_mean_size": 16.8}}}]}